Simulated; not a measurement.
{"formula": "Ag2GaAlTe4", "space_group": "I-4", "property": "surface energy and band edges", "of": {"face": "(0 0 1)", "terminations": ["2 Te, with AgAl at 1.50 Å beneath it as cut", "AgGa, with 2 Te at 1.51 Å beneath it as cut"]}, "method": {"name": "r²SCAN+rVV10 on a slab", "program": "dft"}, "notes": ["The cut breaks 5.0 Ag–Te (2.78 Å) and 5.0 Ga–Te (2.63 Å) bonds per nm², for the two new faces together.", "The slab's two sides differ, so its energy and stress are their means, and any pair of numbers is in the order of the terminations.", "The slab is bare and stoichiometric. A learned potential (PET-OMat) chose its cut.", "The values leave out spin–orbit coupling.", "The remaining notes are on the crystal's structure and ground state.", "r²SCAN+rVV10 puts Cu's and Ag's filled d levels too high, so such a compound's gap is typically 0.6 to 1.1 eV too narrow, and can close.", "With spin–orbit coupling a gap in r²SCAN+rVV10 is usually too narrow, so it needn't be nearer the real one than the gap without."], "caution": "Some of these results are doubtful; see the notes after them.", "values": {"mean_surface_energy_J_per_m2": null, "ionisation_energy_eV": null, "electron_affinity_eV": null}, "structure": {"cell": {"a": 6.339, "c": 12.021}, "sites": [["Ag", "2a", 0, 0, 0], ["Ag", "2c", 0, 0.5, 0.25], ["Ga", "2b", 0, 0, 0.5], ["Al", "2d", 0, 0.5, 0.75], ["Te", "8g", 0.2305, 0.25, 0.6254]], "relaxed_in": "r²SCAN+rVV10", "starting_structure": "a calculated one from the Open Quantum Materials Database", "slab": {"atoms": 32, "thickness_A": 24.0, "surface_cell": {"a": 6.34, "b": 6.34, "gamma": 90.0}}}, "ground_state": {"method": "r²SCAN+rVV10", "program": "dft", "energy_above_hull_meV_per_atom": 1, "magnetic_order": "none"}, "notes_on_the_results": {"notes": ["As cut, the slab has an electric field inside, from a polar cut or from charge that passes between its sides, and it wasn't relaxed. Another termination of this face needn't have one. Such a field tilts a slab's levels, and makes its energy depend on its thickness. So its figures are unreliable, and none is given as a value."], "on_the_method": {"known_error": "None applies, since it gives no value."}}, "run_times": {"this_property": ["The learned potential PET-OMat, first guess at the structure, which DFT may not use (8 atoms): 8 s on 4 vCPUs (Intel Xeon).", "The learned potential PET-OMat, screening and relaxations of candidate slabs, 3 runs (at most 128 atoms): from 70 s (1 face) to 5.8 min (14 faces) on 16 vCPUs, summing to 8.5 min.", "r²SCAN+rVV10 single point, 19 runs: from 21 s (24 atoms, 9 k-points, cell with vacuum) to 3.1 min (64 atoms, 49 k-points, cell with vacuum) on 16 vCPUs (AMD EPYC), summing to 17 min.", "r²SCAN+rVV10 single point, 7 runs: from 10 s (8 atoms, 4×4×4 k-mesh) to 30 s (16 atoms, 36 k-points) on 4 vCPUs (AMD EPYC), summing to 2.2 min.", "r²SCAN+rVV10 relaxation in a fixed cell, 8 runs (cell with vacuum): from 28 s (24 atoms, 9 k-points, 4 steps) to 3.6 min (64 atoms, 9 k-points, 9 steps) on 16 vCPUs (AMD EPYC), summing to 8.7 min.", "r²SCAN+rVV10 single point with band energies, 4 runs (bands at 20 k-points, cell with vacuum): from 53 s (32 atoms, 12 k-points) to 4.3 min (64 atoms, 16 k-points) on 16 vCPUs (AMD EPYC), summing to 7.7 min.", "r²SCAN+rVV10 single point with band energies, 2 runs (8 atoms, bands at 1 k-point): 9 s (32 k-points) and 10 s (75 k-points) on 4 vCPUs (AMD EPYC).", "HSE06 single point with band energies (8 atoms, 75 k-points, bands at 4 k-points): 31 s on 16 vCPUs (AMD EPYC).", "HSE06 single point, 3 runs (24 atoms, 4 k-points, cell with vacuum): 6.2 to 13 min each on 16 vCPUs (AMD EPYC), summing to 29 min.", "HSE06 single point (48 atoms, 4 k-points, cell with vacuum): 39 min on 32 vCPUs (AMD EPYC).", "Together these used 40 vCPU-hours.", "These runs were for 5 cuts of its faces together."]}}